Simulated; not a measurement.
{"formula": "GeSi", "space_group": "P6_3mc", "property": "shifts of the vibrations at Γ with pressure", "method": {"name": "harmonic modes at Γ, from force constants by perturbation theory in r²SCAN, in cells with 2% less and more volume, with the shape and atoms relaxed", "program": "Our DFT code, with our own scripts for the modes and their slopes", "known_error": "In our tests on 14 insulators without moments, half of 62 measured slopes, all under 10 cm⁻¹ per GPa, were met within 0.4, and nine in ten within 1.1."}, "notes": ["A Grüneisen parameter is −d ln ν/d ln V, and a slope is that times the frequency over the bulk modulus, both at zero pressure and 0 K.", "In our tests, two codes' Grüneisen parameters differed by up to 0.15 for lines above 170 cm⁻¹, and mostly by up to 0.4 for those from 90 to 150, and none under 90 was compared. For a line near 90 cm⁻¹ that pressure softens fast, they were −5.9 and −4.4.", "Polar modes are taken at their transverse frequencies."], "caution": "The crystal's structure or ground state is in some doubt; see the notes after the results.", "structure": {"cell": {"a": 3.905, "c": 6.454}, "sites": [["Ge", "2b", "1/3", "2/3", 0], ["Si", "2b", "1/3", "2/3", 0.374]], "relaxed_in": "r²SCAN", "starting_structure": "a calculated one from the Materials Project"}, "values": {"highest_mode_slope_cm-1_per_GPa": 4.7, "highest_mode_gruneisen_parameter": 0.96, "least_gruneisen_parameter_of_modes_from_50_cm-1": -1.3, "modes": [{"frequency_cm-1": 78, "symmetry": "E2", "allowed_in": "Raman", "gruneisen_parameter": -1.3, "slope_cm-1_per_GPa": -1.2, "kinetic_energy_and_motion": "Ge 74%, Si 26%"}, {"frequency_cm-1": 237, "symmetry": "B1", "allowed_in": "neither Raman nor infrared", "gruneisen_parameter": 0.96, "slope_cm-1_per_GPa": 2.7, "kinetic_energy_and_motion": "Ge 99%"}, {"frequency_cm-1": 393, "symmetry": "B1", "allowed_in": "neither Raman nor infrared", "gruneisen_parameter": 1.16, "slope_cm-1_per_GPa": 5.4, "kinetic_energy_and_motion": "Si 99%"}, {"frequency_cm-1": 399, "symmetry": "E2", "allowed_in": "Raman", "gruneisen_parameter": 1.17, "slope_cm-1_per_GPa": 5.5, "kinetic_energy_and_motion": "Si 74%, Ge 26%; stretches Ge–Si"}, {"frequency_cm-1": 412, "symmetry": "A1", "allowed_in": "Raman and infrared", "gruneisen_parameter": 1.0, "slope_cm-1_per_GPa": 4.9, "kinetic_energy_and_motion": "Si 72%, Ge 28%; stretches Ge–Si"}, {"frequency_cm-1": 412, "symmetry": "E1", "allowed_in": "Raman and infrared", "gruneisen_parameter": 0.96, "slope_cm-1_per_GPa": 4.7, "kinetic_energy_and_motion": "Si 72%, Ge 28%; stretches Ge–Si"}], "bulk_modulus_GPa": 84, "percent_change_of_axes_for_1_percent_of_volume": {"a": 0.34, "c": 0.32}}, "ground_state": {"method": "r²SCAN", "program": "our DFT code", "energy_above_hull_meV_per_atom": 28, "magnetic_order": "none"}, "repeats": [{"of": "the vibrations' shifts with pressure", "report": ["The three cells' force constants were calculated again, by displacements in VASP with r²SCAN, which gives a Grüneisen parameter of −1.30 at 78 cm⁻¹ and 0.96 at 413 cm⁻¹. The strained cells and the bulk modulus are the first calculation's, and weren't repeated."]}], "notes_on_the_results": {"notes": ["A separate calculation of its harmonic spectrum, by frozen waves, found no imaginary mode at its own wavevectors.", "The remaining notes are on the crystal's structure and ground state.", "Another structure of this formula, one from the Materials Project in space group P2_1, lies 19 meV per atom below the crystal.", "At its size, the gap in r²SCAN is typically 20 to 40% too narrow, by our tests, and can be under half the real one."]}, "run_times": {"this_property": ["Our DFT code, r²SCAN relaxation in a fixed cell, 5 runs (4 atoms, 600 k-points): from 6 s (1 step) to 14 s (3 steps) on 4 vCPUs (AMD EPYC), summing to 48 s.", "Our DFT code, r²SCAN DFPT Γ-point phonons with their ground state, 3 runs (4 atoms, 600 k-points): 15 to 20 s each on 16 vCPUs (Intel Xeon), summing to 52 s.", "Together these used 17 vCPU-minutes."]}}